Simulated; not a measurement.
{"formula": "Ta2Ru3Ge", "space_group": "P4/mmm", "property": "Mössbauer parameters", "of": {"nucleus": "99Ru"}, "method": {"name": "r²SCAN", "program": "dft", "known_error": "In our tests its isomer shifts missed 11 measured ones by 0.06 mm/s on average, of a range of 1.9."}, "notes": ["The parameters are for atoms at rest. Velocities are for the γ ray of 89.4 keV. The coupling is eQVzz, for the excited level's tabulated quadrupole moment Q of +231 mb (Stone, IAEA, INDC(NDS)-0833, 2021). A site's number counts its element's sites in the structure's order.", "The hyperfine field rests on the calculated magnetic order, leaves out its orbital and dipolar parts, which can be as large, and isn't given as a value. In our tests on two oxides, with parallel spins, it was 0.9 and 2.9 times the measured one.", "The isomer shift is against Ru metal, from the density at the nucleus by a straight line that is fitted to the measured shifts of 11 sites. Four of those are complex ions, which we calculated in salts of our own choice. We haven't compared this nucleus's calculated couplings with measured ones.", "Spin–orbit coupling is left out, which can move the gradients at and beside Ta. In our tests it moved some heavy elements' by next to nothing, and Bi's in Bi₂Se₃ by over half.", "The gradients are those of the magnetic state, whose order, uneven filling of the orbitals or slight distortion can give a site a gradient or an asymmetry that the structure's symmetry forbids."], "caution": "The crystal's structure or ground state is in some doubt; see the notes after the results.", "structure": {"cell": {"a": 3.031, "c": 9.783}, "sites": [["Ta", "2g", 0, 0, 0.1728], ["Ru", "1c", 0.5, 0.5, 0], ["Ru", "2h", 0.5, 0.5, 0.3495], ["Ge", "1b", 0, 0, 0.5]], "relaxed_in": "r²SCAN", "starting_structure": "a calculated one from the Alexandria database"}, "values": {"sites": {"Ru1": {"isomer_shift_mm_per_s": 0.04, "quadrupole_coupling_mm_per_s": 0.26, "Vzz_1e21_V_per_m2": 3.38, "asymmetry": 0.07, "Vzz_axis": "along c", "contact_hyperfine_field_T": null}, "Ru2": {"isomer_shift_mm_per_s": -0.34, "quadrupole_coupling_mm_per_s": -0.3, "Vzz_1e21_V_per_m2": -3.84, "asymmetry": 0.0, "Vzz_axis": "along c", "contact_hyperfine_field_T": null}}, "mean_isomer_shift_mm_per_s": -0.21}, "ground_state": {"method": "r²SCAN", "program": "dft", "energy_above_hull_meV_per_atom": 110, "magnetic_order": "antiferromagnetic"}, "notes_on_the_results": {"notes": ["At Ru1 the calculation gives a contact hyperfine field of size 0.6 T.", "At Ru2, a coarser mesh of k-points changes the quadrupole coupling by 0.03 mm/s.", "At Ru2 the calculation gives a contact hyperfine field of size 7.9 T.", "By Löwdin's projections, Ru1's d orbitals hold 7.31 electrons, and dxy + dx²−y² − (dxz + dyz)/2 − dz² is −0.06, with z along the axis of Vzz; Ru2's d orbitals hold 7.46 electrons, and dxy + dx²−y² − (dxz + dyz)/2 − dz² is −0.06, with z along the axis of Vzz. These counts move charge from anions to cations, so they compare only between sites with like neighbours, and to about 0.03 electron. A positive imbalance makes Vzz more positive, but uneven p orbitals, which aren't counted, often outweigh it.", "The remaining notes are on the crystal's structure and ground state.", "Only some starts reach its moments, and DFT often gives such a metal moments that the real one lacks, so this one's may not be real."]}, "run_times": {"this_property": ["r²SCAN single point with electric field gradients, 2 runs (12 atoms, spin-polarised): 51 s (520 k-points) and 2.3 min (1,024 k-points) on 16 vCPUs (Intel Xeon).", "r²SCAN single point (12 atoms, 512 k-points, spin-polarised): 61 s on 16 vCPUs (AMD EPYC).", "Together these used 67 vCPU-minutes."]}}